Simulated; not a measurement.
{"formula": "BaAg2Bi2", "space_group": "P2_1/m", "property": "plasma frequency and Fermi velocity", "method": {"name": "r²SCAN+rVV10", "program": "The DFT code and BoltzTraP2 26.3.1", "known_error": "In our tests on 28 metals, its plasma frequencies missed the measured ones by 13% in the median and were mostly too high, most of all in the magnets Fe and FeSn, at 1.7 and 2.6 times the measured."}, "notes": ["BoltzTraP2 interpolated the bands from 11424 irreducible k-points. The sums over the Fermi surface are at 300 K, without spin–orbit coupling. The plasma frequency is Drude's, unscreened. All electrons are taken to have one mean free path λ, which isn't calculated. Correlations that make electrons heavier are left out."], "values": {"plasma_frequency_eV": 3.8, "rms_fermi_velocity_1e5_m_per_s": 6.42, "resistivity_times_mean_free_path_1e-16_ohm_m2": 25.2, "lowest_plasma_frequency_eV": 1.55, "highest_plasma_frequency_eV": 4.55, "resistivity_times_mean_free_path_along_best_axis_1e-16_ohm_m2": 18.1, "resistivity_times_mean_free_path_along_worst_axis_1e-16_ohm_m2": 96.3}, "structure": {"cell": {"a": 4.934, "b": 4.851, "c": 12.009, "beta": 90.77}, "sites": [["Ba", "2e", 0.2362, 0.25, 0.239], ["Ag", "2e", 0.2496, 0.25, 0.6387], ["Ag", "2e", 0.8059, 0.25, 1.0005], ["Bi", "2e", 0.2943, 0.25, 0.8705], ["Bi", "2e", 0.7476, 0.25, 0.5008]], "relaxed_in": "r²SCAN+rVV10", "starting_structure": "a calculated one from the Open Quantum Materials Database"}, "ground_state": {"method": "r²SCAN+rVV10", "program": "dft", "energy_above_hull_meV_per_atom": 17, "magnetic_order": "none"}, "notes_on_the_results": {"notes": ["The plasma frequency is 4.55 eV along b, 4.49 along a and 1.55 normal to the ab plane, with a root mean square of 3.80. On their own k-mesh, these sums have 0.39 states per eV and atom at the Fermi level.", "The resistivity times λ is 18.1 × 10⁻¹⁶ Ω m² along b, 18.7 along a and 96.3 normal to the ab plane, with a harmonic mean of 25.2."]}, "run_times": {"this_property": ["r²SCAN+rVV10 single point with band energies, 24 runs (10 atoms, 168 k-points): from 14 s (bands at 76 k-points) to 56 s (bands at 1,143 k-points) on 16 vCPUs (AMD EPYC), summing to 16 min.", "BoltzTraP2, band interpolation and Boltzmann transport, 4 runs (10 atoms, 6 bands): from 7 s (76 irreducible k-points) to 17 s (1,454 irreducible k-points) on 4 vCPUs (AMD EPYC), summing to 41 s.", "BoltzTraP2, band interpolation and Boltzmann transport, 2 runs (10 atoms, 6 bands): 37 s (4,018 irreducible k-points) and 5.7 min (11,424 irreducible k-points) on 32 vCPUs.", "Together these used 7.6 vCPU-hours."]}}